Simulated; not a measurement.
{"formula": "BaAu2ZnIn", "space_group": "I-4m2", "property": "orbital make-up of the electronic states", "method": {"name": "r²SCAN, with Löwdin's projections of the states", "program": "our DFT code", "known_error": "In our tests on 61 crystals, our DFT code and VASP agreed within 0.05 eV on a centre and 1 point on a share nine times in ten, but another choice of orbitals often changes a share by 10 to 60% of itself, and typically moves a centre by 0.1 eV, or by 0.3 for an early metal's d and 0.7 for a metal's p."}, "notes": ["Our DFT code projects the states on free atoms' orbitals, made orthogonal by Löwdin's method, and our own script averages over energy, so counts and shares are approximate.", "A shell's centre is the mean energy of the middle 80% of its filled states, over all its element's atoms, and its marks are the means around their 10% and 90% points. Its count includes its share of the bonds, so a formally empty shell has one too.", "In our tests against measurement (in arXiv:1505.05245 and arXiv:2007.11150), r²SCAN put the d states of Zn and Cd 1.6 to 3.2 eV too high.", "Energies are from the Fermi level, and states are counted down to −12 eV, or −17 for Ba 5p, Zn 3d, In 5s and In 5p. A shell may have gaps between its marks, so its centre is a mean and needn't be a level. Weight in a distant band can pull a mark far out, and the centre too.", "Densities of states are of both spins, and are converged to about 5%, except beside narrow peaks and in dips. Those at the Fermi level are averaged over about 0.1 eV, so beside a steep edge they take in its tail.", "The rest of the states lies in shells that aren't named, such as most elements' outer s, or in no orbital, as between the atoms. Most metals' empty p shells aren't projected on, so their neighbours' counts and shares take in part of that weight.", "The empty d shell of Ba is projected on for the shares, and not for the counts.", "The d shell of Ba is wide enough to take in part of the neighbours' states, so its weight at the Fermi level can be too high.", "These states are calculated without spin–orbit coupling, which would split Au 5d, Ba 5p and In 5p."], "structure": {"cell": {"a": 4.54, "c": 11.975}, "sites": [["Ba", "2a", 0, 0, 0], ["Au", "4e", 0, 0, 0.3801], ["Zn", "2c", 0, 0.5, 0.25], ["In", "2d", 0, 0.5, 0.75]], "relaxed_in": "r²SCAN", "starting_structure": "a calculated one from the Alexandria database"}, "values": {"filled_shells": {"Ba 5p": {"electrons_per_atom": 6.0, "centre_eV": -13.8, "lower_mark_eV": -13.9, "upper_mark_eV": -13.5}, "Au 5d": {"electrons_per_atom": 9.7, "centre_eV": -4.76, "lower_mark_eV": -5.7, "upper_mark_eV": -3.8}, "Zn 3d": {"electrons_per_atom": 10.0, "centre_eV": -7.5, "lower_mark_eV": -7.6, "upper_mark_eV": -7.1}, "In 5s": {"electrons_per_atom": 1.6, "centre_eV": -5.49, "lower_mark_eV": -8.2, "upper_mark_eV": -1.4}, "In 5p": {"electrons_per_atom": 2.7, "centre_eV": -2.98, "lower_mark_eV": -6.8, "upper_mark_eV": -0.3}}, "states_at_the_fermi_level_per_eV_per_atom": 0.51, "mean_states_per_eV_per_atom_in_ranges_from_the_fermi_level": {"−1.5 to 0 eV": 0.37, "−0.3 to 0 eV": 0.4, "0 to 0.3 eV": 0.63, "0 to 1.5 eV": 0.46}, "shares_at_the_fermi_level_percent": {"In 5p": 34, "Ba 5d": 26, "Au 5d": 6, "In 5s": 3, "the rest": 31}, "states_at_the_fermi_level_per_eV_per_atom_of_its_element": {"Ba 5d": 0.67, "Au 5d": 0.075, "Zn 3d": 0.005, "In 5s": 0.067, "In 5p": 0.86}}, "ground_state": {"method": "r²SCAN", "program": "our DFT code", "energy_above_hull_meV_per_atom": 32, "magnetic_order": "none"}, "notes_on_the_results": {"notes": ["Within 1.5 eV of the Fermi level the density of states, per eV and atom and averaged over about 0.1 eV, is highest (0.66) at +0.20 eV. It stays above half of that from −1.08 to +1.33 eV. Within 1.5 eV of the Fermi level it is lowest (0.26) at the lower end of that range."]}, "run_times": {"this_property": ["Our DFT code, r²SCAN single point with density of states, 2 runs (5 atoms, 9×9×9 k-mesh, 16×16×16 k-mesh for the density of states): 22 to 28 s each on 16 vCPUs (AMD EPYC).", "Of these, the runs added for the analysis of the shells (methods run: r²SCAN) used 5.9 vCPU-minutes.", "Of these, the runs added for the analysis of the Fermi level (methods run: r²SCAN) used 7.5 vCPU-minutes.", "A calculation may also rest on runs that weren't added for it."]}}